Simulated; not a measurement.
{"material": "amorphous Ta₀.₉Sc₀.₁O₂.₄ on GaN", "family": "amorphous insulators on GaN and silicon carbide", "design": {"channel": "GaN", "host": "Ta", "guest": "Sc", "share": 0.1, "nitrogen": 0}, "what": "one periodic stack of amorphous Ta₀.₉Sc₀.₁O₂.₄ and GaN(0001), with two interfaces", "formula": "Ga120Sc3Ta27H18N120O81", "method": "Quenched from the melt with the learned potential PET-MAD, and partly relaxed in r²SCAN with the channel's inner planes held. The barriers use this stack's line-up, HSE06 edges for the channel, and dielectric-dependent PBE0 edges for the vibrating glass. The channel is two mirrored halves, whose backs are capped with hydrogen and face each other across a gap.", "check_against_measurements": {"summary": "Barriers for holes were compared with 18 photoemission values from three groups, mostly of simple oxides on GaN. A change of insulator within one group's values was 0.63 eV off, against 1.03 eV for predicting no change, but among the metal oxides alone it was hardly better than predicting no change. Barriers for electrons failed the same check (1.6 eV off, no better than no change), and oxynitrides, the interface's own dipole and the other properties are unchecked.", "properties": {"barrier for holes": {"bar": "missed, with an error in a change of 0.63 eV, where 0.5 was allowed and predicting no change gives 1.03", "least_change_taken_as_resolved": "0.65 eV"}}, "failed": {"barrier for electrons": "an error in a change of 1.63 eV, against a bar of 0.50 and 1.60 for predicting no change"}}, "known_limit": "Against 12 measured cases on GaN and SiC, ten of this method's conduction edges were within about 0.8 eV, as often high as low. MgO's was about 3 eV too low, and that of an oxide of Al and Ti 1.5 eV too high. So a change in the barrier for electrons between insulators was no better than predicting none.", "caveats": ["By our own rule, a cell is partly crystallised if its cations' strongest Bragg peak is over half a perfect crystal's. Glassy ones have 0.15 to 0.4 of it, and some lie between.", "The hybrid's gaps of these glasses can miss those of real films by about 2 eV either way. Silica's is 9.9 eV against a measured 8.9 (Afanas'ev and Stesmans, 2000), and MgO's barriers on GaN are 2.3 eV for holes and 0.1 for electrons, against a measured 1.2 and 2.8 (Supardan and colleagues, 2019)."], "against_photoemission": "This very pair wasn't compared. In the check's Ta₂O₅ on GaN, the insulator's conduction edge over the channel's valence edge is 0.78 eV above one group's measured value, and the barrier for holes is 0.44 eV above one group's measured value. This design may miss by another amount.", "quench_ps": 13.8, "partly_crystallised": false, "strongest_bragg_peak_of_the_cations": 0.364, "barriers_ev": {"electrons": 1.219, "holes": 1.199}, "r2scan_gap_at_one_k_point_ev": 2.335, "largest_force_left_ev_angstrom": 0.076, "structure_from_learned_potential": {"lattice_angstrom": [[9.567, 5.524, 0.0], [-9.567, 5.524, 0.0], [0.0, 0.0, 45.999]], "sites_fractional": [["Ga", 0.9936, 0.4952, 0.608], ["Ga", 0.166, 0.8342, 0.609], ["Ga", 0.9964, 0.9985, 0.6156], ["Ga", 0.1565, 0.3213, 0.6098], ["Ga", 0.3291, 0.6642, 0.6133], ["Ga", 0.3331, 0.164, 0.6107], ["Ga", 0.4968, 0.4955, 0.6086], ["Ga", 0.6641, 0.8312, 0.6096], ["Ga", 0.4989, 0.9974, 0.6095], ["Ga", 0.6638, 0.3286, 0.6082], ["Ga", 0.8335, 0.662, 0.6086], ["Ga", 0.8344, 0.1661, 0.6098], ["N", 0.1644, 0.6646, 0.5971], ["N", 0.3348, 1.0, 0.5956], ["N", 0.1644, 0.1568, 0.597], ["N", 0.3264, 0.4957, 0.598], ["N", 0.4945, 0.8278, 0.5964], ["N", 0.497, 0.329, 0.5951], ["N", 0.6655, 0.6645, 0.5966], ["N", 0.8337, 0.9977, 0.5976], ["N", 0.6649, 0.1622, 0.5954], ["N", 0.8279, 0.4941, 0.5942], ["N", 0.998, 0.8344, 0.597], ["N", 0.9962, 0.3315, 0.5942], ["Ga", 0.1671, 0.6666, 0.5541], ["Ga", 0.3341, 0.0008, 0.5535], ["Ga", 0.166, 0.1641, 0.5544], ["Ga", 0.3316, 0.4997, 0.5544], ["Ga", 0.4987, 0.8324, 0.5539], ["Ga", 0.4993, 0.332, 0.5532], ["Ga", 0.6668, 0.6666, 0.5536], ["Ga", 0.8347, 0.0001, 0.5545], ["Ga", 0.6667, 0.166, 0.5534], ["Ga", 0.8326, 0.499, 0.5526], ["Ga", 0.0001, 0.8348, 0.5543], ["Ga", 0.9992, 0.3328, 0.5529], ["N", 0.0, 0.5, 0.5396], ["N", 0.1667, 0.8333, 0.5396], ["N", 0.0, 0.0, 0.5396], ["N", 0.1667, 0.3333, 0.5396], ["N", 0.3333, 0.6667, 0.5396], ["N", 0.3333, 0.1667, 0.5396], ["N", 0.5, 0.5, 0.5396], ["N", 0.6667, 0.8333, 0.5396], ["N", 0.5, 0.0, 0.5396], ["N", 0.6667, 0.3333, 0.5396], ["N", 0.8333, 0.6667, 0.5396], ["N", 0.8333, 0.1667, 0.5396], ["Ga", 0.0, 0.5, 0.497], ["Ga", 0.1667, 0.8333, 0.497], ["Ga", 0.0, 0.0, 0.497], ["Ga", 0.1667, 0.3333, 0.497], ["Ga", 0.3333, 0.6667, 0.497], ["Ga", 0.3333, 0.1667, 0.497], ["Ga", 0.5, 0.5, 0.497], ["Ga", 0.6667, 0.8333, 0.497], ["Ga", 0.5, 0.0, 0.497], ["Ga", 0.6667, 0.3333, 0.497], ["Ga", 0.8333, 0.6667, 0.497], ["Ga", 0.8333, 0.1667, 0.497], ["N", 0.1667, 0.6667, 0.4831], ["N", 0.3333, 1.0, 0.4831], ["N", 0.1667, 0.1667, 0.4831], ["N", 0.3333, 0.5, 0.4831], ["N", 0.5, 0.8333, 0.4831], ["N", 0.5, 0.3333, 0.4831], ["N", 0.6667, 0.6667, 0.4831], ["N", 0.8333, 1.0, 0.4831], ["N", 0.6667, 0.1667, 0.4831], ["N", 0.8333, 0.5, 0.4831], ["N", 0.0, 0.8333, 0.4831], ["N", 1.0, 0.3333, 0.4831], ["Ga", 0.1667, 0.6667, 0.4406], ["Ga", 0.3333, 1.0, 0.4406], ["Ga", 0.1667, 0.1667, 0.4406], ["Ga", 0.3333, 0.5, 0.4406], ["Ga", 0.5, 0.8333, 0.4406], ["Ga", 0.5, 0.3333, 0.4406], ["Ga", 0.6667, 0.6667, 0.4406], ["Ga", 0.8333, 1.0, 0.4406], ["Ga", 0.6667, 0.1667, 0.4406], ["Ga", 0.8333, 0.5, 0.4406], ["Ga", 0.0, 0.8333, 0.4406], ["Ga", 1.0, 0.3333, 0.4406], ["N", 0.0, 0.5, 0.4267], ["N", 0.1667, 0.8333, 0.4267], ["N", 0.0, 0.0, 0.4267], ["N", 0.1667, 0.3333, 0.4267], ["N", 0.3333, 0.6667, 0.4267], ["N", 0.3333, 0.1667, 0.4267], ["N", 0.5, 0.5, 0.4267], ["N", 0.6667, 0.8333, 0.4267], ["N", 0.5, 0.0, 0.4267], ["N", 0.6667, 0.3333, 0.4267], ["N", 0.8333, 0.6667, 0.4267], ["N", 0.8333, 0.1667, 0.4267], ["Ga", 0.0, 0.5, 0.3841], ["Ga", 0.1667, 0.8333, 0.3841], ["Ga", 0.0, 0.0, 0.3841], ["Ga", 0.1667, 0.3333, 0.3841], ["Ga", 0.3333, 0.6667, 0.3841], ["Ga", 0.3333, 0.1667, 0.3841], ["Ga", 0.5, 0.5, 0.3841], ["Ga", 0.6667, 0.8333, 0.3841], ["Ga", 0.5, 0.0, 0.3841], ["Ga", 0.6667, 0.3333, 0.3841], ["Ga", 0.8333, 0.6667, 0.3841], ["Ga", 0.8333, 0.1667, 0.3841], ["N", 0.1667, 0.6667, 0.3702], ["N", 0.3333, 1.0, 0.3702], ["N", 0.1667, 0.1667, 0.3702], ["N", 0.3333, 0.5, 0.3702], ["N", 0.5, 0.8333, 0.3702], ["N", 0.5, 0.3333, 0.3702], ["N", 0.6667, 0.6667, 0.3702], ["N", 0.8333, 1.0, 0.3702], ["N", 0.6667, 0.1667, 0.3702], ["N", 0.8333, 0.5, 0.3702], ["N", 0.0, 0.8333, 0.3702], ["N", 1.0, 0.3333, 0.3702], ["H", 0.3333, 1.0, 0.348], ["H", 0.1667, 0.1667, 0.348], ["H", 0.3333, 0.5, 0.348], ["H", 0.5, 0.8333, 0.348], ["H", 0.6667, 0.6667, 0.348], ["H", 0.6667, 0.1667, 0.348], ["H", 0.8333, 0.5, 0.348], ["H", 0.0, 0.8333, 0.348], ["H", 1.0, 0.3333, 0.348], ["Ga", 0.0008, 0.5043, 0.0003], ["Ga", 0.162, 0.8361, 0.0019], ["Ga", 0.9942, 0.0071, 0.9986], ["Ga", 0.1646, 0.3388, 0.0017], ["Ga", 0.3276, 0.6733, 0.0039], ["Ga", 0.3273, 0.1655, 0.9997], ["Ga", 0.493, 0.5039, 0.9999], ["Ga", 0.661, 0.8352, 0.9993], ["Ga", 0.4995, 0.0039, 0.9994], ["Ga", 0.6629, 0.337, 0.9997], ["Ga", 0.8301, 0.6666, 0.9979], ["Ga", 0.8253, 0.1715, 0.0016], ["N", 0.161, 0.6702, 0.0163], ["N", 0.3326, 0.0025, 0.0138], ["N", 0.1631, 0.1691, 0.0138], ["N", 0.329, 0.5044, 0.0152], ["N", 0.4993, 0.8393, 0.0148], ["N", 0.4938, 0.3363, 0.0125], ["N", 0.6641, 0.6685, 0.0127], ["N", 0.8256, 0.0021, 0.0134], ["N", 0.6612, 0.1711, 0.0148], ["N", 0.8314, 0.5022, 0.0133], ["N", 0.9923, 0.8383, 0.0126], ["N", 0.9955, 0.3354, 0.0146], ["Ga", 0.1655, 0.6667, 0.0576], ["Ga", 0.334, 0.0003, 0.0563], ["Ga", 0.1661, 0.1664, 0.0563], ["Ga", 0.333, 0.5002, 0.0571], ["Ga", 0.501, 0.8351, 0.0568], ["Ga", 0.4992, 0.3336, 0.0558], ["Ga", 0.6669, 0.6671, 0.0557], ["Ga", 0.8323, 0.9999, 0.0561], ["Ga", 0.6658, 0.1671, 0.0567], ["Ga", 0.8334, 0.5004, 0.0559], ["Ga", 0.9982, 0.8338, 0.0557], ["Ga", 0.9995, 0.3339, 0.0567], ["N", 0.0, 0.5, 0.0704], ["N", 0.1667, 0.8333, 0.0704], ["N", 0.0, 0.0, 0.0704], ["N", 0.1667, 0.3333, 0.0704], ["N", 0.3333, 0.6667, 0.0704], ["N", 0.3333, 0.1667, 0.0704], ["N", 0.5, 0.5, 0.0704], ["N", 0.6667, 0.8333, 0.0704], ["N", 0.5, 0.0, 0.0704], ["N", 0.6667, 0.3333, 0.0704], ["N", 0.8333, 0.6667, 0.0704], ["N", 0.8333, 0.1667, 0.0704], ["Ga", 0.0, 0.5, 0.1129], ["Ga", 0.1667, 0.8333, 0.1129], ["Ga", 0.0, 0.0, 0.1129], ["Ga", 0.1667, 0.3333, 0.1129], ["Ga", 0.3333, 0.6667, 0.1129], ["Ga", 0.3333, 0.1667, 0.1129], ["Ga", 0.5, 0.5, 0.1129], ["Ga", 0.6667, 0.8333, 0.1129], ["Ga", 0.5, 0.0, 0.1129], ["Ga", 0.6667, 0.3333, 0.1129], ["Ga", 0.8333, 0.6667, 0.1129], ["Ga", 0.8333, 0.1667, 0.1129], ["N", 0.1667, 0.6667, 0.1268], ["N", 0.3333, 1.0, 0.1268], ["N", 0.1667, 0.1667, 0.1268], ["N", 0.3333, 0.5, 0.1268], ["N", 0.5, 0.8333, 0.1268], ["N", 0.5, 0.3333, 0.1268], ["N", 0.6667, 0.6667, 0.1268], ["N", 0.8333, 1.0, 0.1268], ["N", 0.6667, 0.1667, 0.1268], ["N", 0.8333, 0.5, 0.1268], ["N", 0.0, 0.8333, 0.1268], ["N", 1.0, 0.3333, 0.1268], ["Ga", 0.1667, 0.6667, 0.1694], ["Ga", 0.3333, 1.0, 0.1694], ["Ga", 0.1667, 0.1667, 0.1694], ["Ga", 0.3333, 0.5, 0.1694], ["Ga", 0.5, 0.8333, 0.1694], ["Ga", 0.5, 0.3333, 0.1694], ["Ga", 0.6667, 0.6667, 0.1694], ["Ga", 0.8333, 1.0, 0.1694], ["Ga", 0.6667, 0.1667, 0.1694], ["Ga", 0.8333, 0.5, 0.1694], ["Ga", 0.0, 0.8333, 0.1694], ["Ga", 1.0, 0.3333, 0.1694], ["N", 0.0, 0.5, 0.1833], ["N", 0.1667, 0.8333, 0.1833], ["N", 0.0, 0.0, 0.1833], ["N", 0.1667, 0.3333, 0.1833], ["N", 0.3333, 0.6667, 0.1833], ["N", 0.3333, 0.1667, 0.1833], ["N", 0.5, 0.5, 0.1833], ["N", 0.6667, 0.8333, 0.1833], ["N", 0.5, 0.0, 0.1833], ["N", 0.6667, 0.3333, 0.1833], ["N", 0.8333, 0.6667, 0.1833], ["N", 0.8333, 0.1667, 0.1833], ["Ga", 0.0, 0.5, 0.2258], ["Ga", 0.1667, 0.8333, 0.2258], ["Ga", 0.0, 0.0, 0.2258], ["Ga", 0.1667, 0.3333, 0.2258], ["Ga", 0.3333, 0.6667, 0.2258], ["Ga", 0.3333, 0.1667, 0.2258], ["Ga", 0.5, 0.5, 0.2258], ["Ga", 0.6667, 0.8333, 0.2258], ["Ga", 0.5, 0.0, 0.2258], ["Ga", 0.6667, 0.3333, 0.2258], ["Ga", 0.8333, 0.6667, 0.2258], ["Ga", 0.8333, 0.1667, 0.2258], ["N", 0.1667, 0.6667, 0.2398], ["N", 0.3333, 1.0, 0.2398], ["N", 0.1667, 0.1667, 0.2398], ["N", 0.3333, 0.5, 0.2398], ["N", 0.5, 0.8333, 0.2398], ["N", 0.5, 0.3333, 0.2398], ["N", 0.6667, 0.6667, 0.2398], ["N", 0.8333, 1.0, 0.2398], ["N", 0.6667, 0.1667, 0.2398], ["N", 0.8333, 0.5, 0.2398], ["N", 0.0, 0.8333, 0.2398], ["N", 1.0, 0.3333, 0.2398], ["H", 0.3333, 1.0, 0.2619], ["H", 0.1667, 0.1667, 0.2619], ["H", 0.3333, 0.5, 0.2619], ["H", 0.5, 0.8333, 0.2619], ["H", 0.6667, 0.6667, 0.2619], ["H", 0.6667, 0.1667, 0.2619], ["H", 0.8333, 0.5, 0.2619], ["H", 0.0, 0.8333, 0.2619], ["H", 1.0, 0.3333, 0.2619], ["O", 0.4721, 0.6913, 0.7021], ["O", 0.0088, 0.6425, 0.912], ["O", 0.5014, 0.9988, 0.6508], ["Ta", 0.8903, 0.5439, 0.6777], ["O", 0.0736, 0.575, 0.695], ["Ta", 0.3105, 0.9838, 0.6776], ["O", 0.522, 0.0708, 0.8525], ["O", 0.1998, 0.426, 0.6873], ["O", 0.5397, 0.0374, 0.9598], ["O", 0.8401, 0.1692, 0.8519], ["O", 0.6448, 0.0101, 0.6969], ["O", 0.3464, 0.8471, 0.6953], ["Ta", 0.2538, 0.6031, 0.6973], ["O", 0.0752, 0.5875, 0.7904], ["O", 0.0676, 0.2403, 0.6435], ["O", 0.742, 0.5484, 0.745], ["Ta", 0.3805, 0.6823, 0.8765], ["Ta", 0.5051, 0.341, 0.6737], ["O", 0.3014, 0.2623, 0.9075], ["O", 0.6958, 0.4819, 0.6909], ["O", 0.1507, 0.8212, 0.9628], ["O", 0.5912, 0.6088, 0.8155], ["O", 0.2975, 0.1316, 0.9603], ["O", 0.9944, 0.9558, 0.8508], ["O", 0.2767, 0.7673, 0.8599], ["O", 0.0743, 0.0618, 0.7931], ["O", 0.5523, 0.5914, 0.7576], ["O", 0.4903, 0.8829, 0.8937], ["Ta", 0.8673, 0.3161, 0.8794], ["O", 0.0456, 0.4373, 0.8606], ["O", 0.4964, 0.462, 0.6476], ["O", 0.4609, 0.7787, 0.7861], ["O", 0.1996, 0.8714, 0.648], ["O", 0.0417, 0.5348, 0.9614], ["Ta", 0.932, 0.9693, 0.7655], ["O", 0.6463, 0.3082, 0.6491], ["O", 0.6134, 0.4683, 0.9125], ["O", 0.3316, 0.7029, 0.9642], ["O", 0.341, 0.6866, 0.6543], ["O", 0.7617, 0.8159, 0.7816], ["Sc", 0.0016, 0.3252, 0.6705], ["O", 0.1833, 0.242, 0.8384], ["O", 0.9583, 0.0082, 0.7247], ["O", 0.7883, 0.9369, 0.8922], ["O", 0.5075, 0.3483, 0.8555], ["O", 0.7526, 0.7604, 0.7049], ["Ta", 0.2711, 0.0935, 0.9215], ["O", 0.8295, 0.7008, 0.8931], ["Ta", 0.1531, 0.6899, 0.9377], ["O", 0.2511, 0.5822, 0.7396], ["Ta", 0.1837, 0.0694, 0.8291], ["O", 0.6547, 0.3275, 0.9598], ["O", 0.1464, 0.3432, 0.9616], ["O", 0.3686, 0.1451, 0.8164], ["O", 0.006, 0.3104, 0.8075], ["O", 0.7461, 0.3445, 0.8552], ["O", 0.4566, 0.5261, 0.9609], ["Sc", 0.4522, 0.4279, 0.8875], ["O", 0.9901, 0.2583, 0.9048], ["O", 0.7994, 0.1675, 0.6496], ["O", 0.2582, 0.0389, 0.8674], ["O", 0.2701, 0.5351, 0.8078], ["Ta", 0.465, 0.6746, 0.9419], ["O", 0.0715, 0.9907, 0.9136], ["O", 0.8483, 0.0856, 0.7722], ["O", 0.625, 0.8143, 0.959], ["O", 0.7265, 0.9631, 0.8227], ["O", 0.4581, 0.4122, 0.7066], ["Ta", 0.9553, 0.8856, 0.6938], ["O", 0.9726, 0.4671, 0.6476], ["Ta", 0.6716, 0.1727, 0.6768], ["O", 0.1653, 0.9814, 0.6982], ["O", 0.9571, 0.9406, 0.6557], ["Ta", 0.6013, 0.7791, 0.8078], ["Ta", 0.7998, 0.5579, 0.9217], ["O", 0.8289, 0.2029, 0.9603], ["Ta", 0.5658, 0.2549, 0.8316], ["O", 0.3528, 0.1685, 0.6521], ["Sc", 0.6683, 0.9861, 0.8682], ["Ta", 0.9882, 0.2097, 0.9432], ["Ta", 0.2615, 0.6557, 0.776], ["Ta", 0.9249, 0.8938, 0.8872], ["O", 0.7159, 0.14, 0.9009], ["O", 0.8085, 0.3845, 0.9142], ["O", 0.6074, 0.3801, 0.7982], ["Ta", 0.0588, 0.7542, 0.7871], ["O", 0.6846, 0.1978, 0.8041], ["O", 0.5053, 0.6423, 0.9025], ["O", 0.6388, 0.8292, 0.6493], ["O", 0.2817, 0.644, 0.914], ["O", 0.8251, 0.3308, 0.6938], ["O", 0.8153, 0.6373, 0.958], ["Ta", 0.6318, 0.1843, 0.9338], ["Ta", 0.1564, 0.3975, 0.8344], ["O", 0.4709, 0.1422, 0.9107], ["O", 0.9984, 0.8355, 0.7587], ["Ta", 0.8219, 0.1558, 0.808], ["O", 0.317, 0.4955, 0.8641], ["O", 0.9744, 0.0488, 0.96], ["Ta", 0.6233, 0.5831, 0.7209], ["O", 0.2427, 0.8121, 0.7682], ["O", 0.4966, 0.1622, 0.6934], ["O", 0.8604, 0.629, 0.6463], ["O", 0.8644, 0.6413, 0.8001], ["Ta", 0.363, 0.9474, 0.8772], ["O", 0.2643, 0.9004, 0.9137], ["Ta", 0.521, 0.8401, 0.6759], ["O", 0.9595, 0.7178, 0.6975], ["O", 0.5294, 0.7723, 0.8475], ["O", 0.1358, 0.8762, 0.8175], ["Ta", 0.6837, 0.56, 0.7847]]}, "structure_after_r2scan": {"lattice_angstrom": [[9.567, 5.524, 0.0], [-9.567, 5.524, 0.0], [0.0, 0.0, 45.999]], "sites_fractional": [["Ga", 0.9968, 0.4961, 0.6076], ["Ga", 0.1703, 0.8352, 0.6093], ["Ga", 0.0002, 0.9973, 0.6147], ["Ga", 0.1608, 0.3248, 0.6098], ["Ga", 0.3339, 0.6658, 0.6132], ["Ga", 0.3367, 0.1653, 0.6109], ["Ga", 0.4997, 0.4961, 0.6087], ["Ga", 0.6679, 0.8329, 0.6092], ["Ga", 0.5027, 0.9991, 0.6096], ["Ga", 0.667, 0.3301, 0.6083], ["Ga", 0.8366, 0.6632, 0.6085], ["Ga", 0.8379, 0.1684, 0.6098], ["N", 0.1685, 0.6658, 0.5972], ["N", 0.3383, 0.0014, 0.5956], ["N", 0.1673, 0.1587, 0.5973], ["N", 0.3309, 0.4979, 0.5978], ["N", 0.4982, 0.8297, 0.5964], ["N", 0.5001, 0.33, 0.5952], ["N", 0.6683, 0.6653, 0.5966], ["N", 0.8379, 0.9999, 0.5975], ["N", 0.6683, 0.1639, 0.5955], ["N", 0.8307, 0.4955, 0.5942], ["N", 0.0021, 0.8346, 0.5968], ["N", 0.9991, 0.3322, 0.5941], ["Ga", 0.1677, 0.6669, 0.5541], ["Ga", 0.3346, 0.0011, 0.5536], ["Ga", 0.1664, 0.1645, 0.5545], ["Ga", 0.3322, 0.5, 0.5544], ["Ga", 0.499, 0.8326, 0.5539], ["Ga", 0.4996, 0.3321, 0.5532], ["Ga", 0.667, 0.6665, 0.5537], ["Ga", 0.8353, 0.0007, 0.5544], ["Ga", 0.667, 0.1662, 0.5534], ["Ga", 0.8328, 0.4991, 0.5526], ["Ga", 0.0007, 0.8348, 0.5541], ["Ga", 0.9996, 0.3329, 0.5528], ["N", 0.0, 0.5, 0.5396], ["N", 0.1667, 0.8333, 0.5396], ["N", 0.0, 0.0, 0.5396], ["N", 0.1667, 0.3333, 0.5396], ["N", 0.3333, 0.6667, 0.5396], ["N", 0.3333, 0.1667, 0.5396], ["N", 0.5, 0.5, 0.5396], ["N", 0.6667, 0.8333, 0.5396], ["N", 0.5, 0.0, 0.5396], ["N", 0.6667, 0.3333, 0.5396], ["N", 0.8333, 0.6667, 0.5396], ["N", 0.8333, 0.1667, 0.5396], ["Ga", 0.0, 0.5, 0.497], ["Ga", 0.1667, 0.8333, 0.497], ["Ga", 0.0, 0.0, 0.497], ["Ga", 0.1667, 0.3333, 0.497], ["Ga", 0.3333, 0.6667, 0.497], ["Ga", 0.3333, 0.1667, 0.497], ["Ga", 0.5, 0.5, 0.497], ["Ga", 0.6667, 0.8333, 0.497], ["Ga", 0.5, 0.0, 0.497], ["Ga", 0.6667, 0.3333, 0.497], ["Ga", 0.8333, 0.6667, 0.497], ["Ga", 0.8333, 0.1667, 0.497], ["N", 0.1667, 0.6667, 0.4831], ["N", 0.3333, 1.0, 0.4831], ["N", 0.1667, 0.1667, 0.4831], ["N", 0.3333, 0.5, 0.4831], ["N", 0.5, 0.8333, 0.4831], ["N", 0.5, 0.3333, 0.4831], ["N", 0.6667, 0.6667, 0.4831], ["N", 0.8333, 1.0, 0.4831], ["N", 0.6667, 0.1667, 0.4831], ["N", 0.8333, 0.5, 0.4831], ["N", 0.0, 0.8333, 0.4831], ["N", 1.0, 0.3333, 0.4831], ["Ga", 0.1667, 0.6667, 0.4406], ["Ga", 0.3333, 1.0, 0.4406], ["Ga", 0.1667, 0.1667, 0.4406], ["Ga", 0.3333, 0.5, 0.4406], ["Ga", 0.5, 0.8333, 0.4406], ["Ga", 0.5, 0.3333, 0.4406], ["Ga", 0.6667, 0.6667, 0.4406], ["Ga", 0.8333, 1.0, 0.4406], ["Ga", 0.6667, 0.1667, 0.4406], ["Ga", 0.8333, 0.5, 0.4406], ["Ga", 0.0, 0.8333, 0.4406], ["Ga", 1.0, 0.3333, 0.4406], ["N", 0.0, 0.5, 0.4267], ["N", 0.1667, 0.8333, 0.4267], ["N", 0.0, 0.0, 0.4267], ["N", 0.1667, 0.3333, 0.4267], ["N", 0.3333, 0.6667, 0.4267], ["N", 0.3333, 0.1667, 0.4267], ["N", 0.5, 0.5, 0.4267], ["N", 0.6667, 0.8333, 0.4267], ["N", 0.5, 0.0, 0.4267], ["N", 0.6667, 0.3333, 0.4267], ["N", 0.8333, 0.6667, 0.4267], ["N", 0.8333, 0.1667, 0.4267], ["Ga", 0.0, 0.5, 0.3841], ["Ga", 0.1667, 0.8333, 0.3841], ["Ga", 0.0, 0.0, 0.3841], ["Ga", 0.1667, 0.3333, 0.3841], ["Ga", 0.3333, 0.6667, 0.3841], ["Ga", 0.3333, 0.1667, 0.3841], ["Ga", 0.5, 0.5, 0.3841], ["Ga", 0.6667, 0.8333, 0.3841], ["Ga", 0.5, 0.0, 0.3841], ["Ga", 0.6667, 0.3333, 0.3841], ["Ga", 0.8333, 0.6667, 0.3841], ["Ga", 0.8333, 0.1667, 0.3841], ["N", 0.1667, 0.6667, 0.3702], ["N", 0.3333, 1.0, 0.3702], ["N", 0.1667, 0.1667, 0.3702], ["N", 0.3333, 0.5, 0.3702], ["N", 0.5, 0.8333, 0.3702], ["N", 0.5, 0.3333, 0.3702], ["N", 0.6667, 0.6667, 0.3702], ["N", 0.8333, 1.0, 0.3702], ["N", 0.6667, 0.1667, 0.3702], ["N", 0.8333, 0.5, 0.3702], ["N", 0.0, 0.8333, 0.3702], ["N", 1.0, 0.3333, 0.3702], ["H", 0.3333, 1.0, 0.348], ["H", 0.1667, 0.1667, 0.348], ["H", 0.3333, 0.5, 0.348], ["H", 0.5, 0.8333, 0.348], ["H", 0.6667, 0.6667, 0.348], ["H", 0.6667, 0.1667, 0.348], ["H", 0.8333, 0.5, 0.348], ["H", 0.0, 0.8333, 0.348], ["H", 1.0, 0.3333, 0.348], ["Ga", 0.0031, 0.5021, 0.0011], ["Ga", 0.1674, 0.8356, 0.0011], ["Ga", 0.9956, 0.0028, 0.999], ["Ga", 0.1662, 0.3347, 0.0011], ["Ga", 0.3322, 0.6711, 0.0045], ["Ga", 0.3312, 0.1671, 0.9996], ["Ga", 0.4977, 0.5033, 0.9994], ["Ga", 0.6654, 0.8358, 0.9996], ["Ga", 0.5047, 0.0053, 0.9983], ["Ga", 0.6671, 0.3363, 0.9998], ["Ga", 0.8345, 0.6661, 0.998], ["Ga", 0.8312, 0.1697, 0.9992], ["N", 0.1651, 0.6694, 0.0161], ["N", 0.3369, 0.0034, 0.0131], ["N", 0.1655, 0.1665, 0.0139], ["N", 0.3319, 0.5009, 0.0147], ["N", 0.5023, 0.8397, 0.0146], ["N", 0.4985, 0.3365, 0.0126], ["N", 0.6682, 0.6683, 0.0126], ["N", 0.8289, 0.0021, 0.0137], ["N", 0.6679, 0.1708, 0.0141], ["N", 0.8349, 0.5019, 0.0136], ["N", 0.9982, 0.8361, 0.0126], ["N", 0.9987, 0.3332, 0.0142], ["Ga", 0.1658, 0.6669, 0.0576], ["Ga", 0.3346, 0.0006, 0.0559], ["Ga", 0.1663, 0.1661, 0.0562], ["Ga", 0.3331, 0.4993, 0.0569], ["Ga", 0.5015, 0.8357, 0.0567], ["Ga", 0.4998, 0.3338, 0.0558], ["Ga", 0.6673, 0.6671, 0.0557], ["Ga", 0.8326, 0.0005, 0.0561], ["Ga", 0.667, 0.167, 0.0562], ["Ga", 0.8335, 0.5004, 0.0561], ["Ga", 0.9992, 0.8336, 0.0557], ["Ga", 0.9993, 0.3329, 0.0565], ["N", 0.0, 0.5, 0.0704], ["N", 0.1667, 0.8333, 0.0704], ["N", 0.0, 0.0, 0.0704], ["N", 0.1667, 0.3333, 0.0704], ["N", 0.3333, 0.6667, 0.0704], ["N", 0.3333, 0.1667, 0.0704], ["N", 0.5, 0.5, 0.0704], ["N", 0.6667, 0.8333, 0.0704], ["N", 0.5, 0.0, 0.0704], ["N", 0.6667, 0.3333, 0.0704], ["N", 0.8333, 0.6667, 0.0704], ["N", 0.8333, 0.1667, 0.0704], ["Ga", 0.0, 0.5, 0.1129], ["Ga", 0.1667, 0.8333, 0.1129], ["Ga", 0.0, 0.0, 0.1129], ["Ga", 0.1667, 0.3333, 0.1129], ["Ga", 0.3333, 0.6667, 0.1129], ["Ga", 0.3333, 0.1667, 0.1129], ["Ga", 0.5, 0.5, 0.1129], ["Ga", 0.6667, 0.8333, 0.1129], ["Ga", 0.5, 0.0, 0.1129], ["Ga", 0.6667, 0.3333, 0.1129], ["Ga", 0.8333, 0.6667, 0.1129], ["Ga", 0.8333, 0.1667, 0.1129], ["N", 0.1667, 0.6667, 0.1268], ["N", 0.3333, 1.0, 0.1268], ["N", 0.1667, 0.1667, 0.1268], ["N", 0.3333, 0.5, 0.1268], ["N", 0.5, 0.8333, 0.1268], ["N", 0.5, 0.3333, 0.1268], ["N", 0.6667, 0.6667, 0.1268], ["N", 0.8333, 1.0, 0.1268], ["N", 0.6667, 0.1667, 0.1268], ["N", 0.8333, 0.5, 0.1268], ["N", 0.0, 0.8333, 0.1268], ["N", 1.0, 0.3333, 0.1268], ["Ga", 0.1667, 0.6667, 0.1694], ["Ga", 0.3333, 1.0, 0.1694], ["Ga", 0.1667, 0.1667, 0.1694], ["Ga", 0.3333, 0.5, 0.1694], ["Ga", 0.5, 0.8333, 0.1694], ["Ga", 0.5, 0.3333, 0.1694], ["Ga", 0.6667, 0.6667, 0.1694], ["Ga", 0.8333, 1.0, 0.1694], ["Ga", 0.6667, 0.1667, 0.1694], ["Ga", 0.8333, 0.5, 0.1694], ["Ga", 0.0, 0.8333, 0.1694], ["Ga", 1.0, 0.3333, 0.1694], ["N", 0.0, 0.5, 0.1833], ["N", 0.1667, 0.8333, 0.1833], ["N", 0.0, 0.0, 0.1833], ["N", 0.1667, 0.3333, 0.1833], ["N", 0.3333, 0.6667, 0.1833], ["N", 0.3333, 0.1667, 0.1833], ["N", 0.5, 0.5, 0.1833], ["N", 0.6667, 0.8333, 0.1833], ["N", 0.5, 0.0, 0.1833], ["N", 0.6667, 0.3333, 0.1833], ["N", 0.8333, 0.6667, 0.1833], ["N", 0.8333, 0.1667, 0.1833], ["Ga", 0.0, 0.5, 0.2258], ["Ga", 0.1667, 0.8333, 0.2258], ["Ga", 0.0, 0.0, 0.2258], ["Ga", 0.1667, 0.3333, 0.2258], ["Ga", 0.3333, 0.6667, 0.2258], ["Ga", 0.3333, 0.1667, 0.2258], ["Ga", 0.5, 0.5, 0.2258], ["Ga", 0.6667, 0.8333, 0.2258], ["Ga", 0.5, 0.0, 0.2258], ["Ga", 0.6667, 0.3333, 0.2258], ["Ga", 0.8333, 0.6667, 0.2258], ["Ga", 0.8333, 0.1667, 0.2258], ["N", 0.1667, 0.6667, 0.2398], ["N", 0.3333, 1.0, 0.2398], ["N", 0.1667, 0.1667, 0.2398], ["N", 0.3333, 0.5, 0.2398], ["N", 0.5, 0.8333, 0.2398], ["N", 0.5, 0.3333, 0.2398], ["N", 0.6667, 0.6667, 0.2398], ["N", 0.8333, 1.0, 0.2398], ["N", 0.6667, 0.1667, 0.2398], ["N", 0.8333, 0.5, 0.2398], ["N", 0.0, 0.8333, 0.2398], ["N", 1.0, 0.3333, 0.2398], ["H", 0.3333, 1.0, 0.2619], ["H", 0.1667, 0.1667, 0.2619], ["H", 0.3333, 0.5, 0.2619], ["H", 0.5, 0.8333, 0.2619], ["H", 0.6667, 0.6667, 0.2619], ["H", 0.6667, 0.1667, 0.2619], ["H", 0.8333, 0.5, 0.2619], ["H", 0.0, 0.8333, 0.2619], ["H", 1.0, 0.3333, 0.2619], ["O", 0.4935, 0.694, 0.7014], ["O", 0.0369, 0.6371, 0.9104], ["O", 0.5129, 0.0033, 0.6508], ["Ta", 0.8973, 0.5506, 0.6772], ["O", 0.0847, 0.5707, 0.6929], ["Ta", 0.3235, 0.988, 0.6772], ["O", 0.5392, 0.094, 0.8516], ["O", 0.2137, 0.4277, 0.6902], ["O", 0.5489, 0.0416, 0.9589], ["O", 0.8618, 0.1912, 0.851], ["O", 0.6599, 0.0166, 0.6968], ["O", 0.3634, 0.8521, 0.6949], ["Ta", 0.2678, 0.6075, 0.6962], ["O", 0.1006, 0.6148, 0.7886], ["O", 0.0866, 0.2645, 0.645], ["O", 0.7539, 0.5662, 0.7436], ["Ta", 0.4011, 0.7132, 0.8755], ["Ta", 0.5135, 0.3455, 0.6742], ["O", 0.3601, 0.3178, 0.907], ["O", 0.7032, 0.4902, 0.6901], ["O", 0.1725, 0.8165, 0.9618], ["O", 0.6178, 0.6351, 0.8152], ["O", 0.3148, 0.1552, 0.9595], ["O", 0.0241, 0.9899, 0.8499], ["O", 0.2934, 0.7948, 0.8609], ["O", 0.0996, 0.0862, 0.7905], ["O", 0.5681, 0.6126, 0.7571], ["O", 0.5058, 0.9098, 0.8934], ["Ta", 0.8896, 0.3379, 0.8794], ["O", 0.0682, 0.4557, 0.8599], ["O", 0.4991, 0.4617, 0.6477], ["O", 0.489, 0.8063, 0.7842], ["O", 0.2105, 0.872, 0.6481], ["O", 0.0451, 0.5201, 0.962], ["Ta", 0.9548, 0.9919, 0.7636], ["O", 0.6545, 0.313, 0.6492], ["O", 0.6617, 0.5227, 0.906], ["O", 0.3367, 0.6864, 0.9646], ["O", 0.3522, 0.6864, 0.6545], ["O", 0.7853, 0.8377, 0.7801], ["Sc", 0.0154, 0.3408, 0.6723], ["O", 0.2141, 0.2728, 0.8354], ["O", 0.9775, 0.0254, 0.7225], ["O", 0.8102, 0.9586, 0.8903], ["O", 0.5341, 0.3747, 0.8524], ["O", 0.7706, 0.7723, 0.7039], ["Ta", 0.3034, 0.1403, 0.9201], ["O", 0.9054, 0.761, 0.898], ["Ta", 0.1642, 0.6728, 0.9397], ["O", 0.2733, 0.6072, 0.7386], ["Ta", 0.2129, 0.0981, 0.8266], ["O", 0.6691, 0.3307, 0.9601], ["O", 0.1475, 0.3208, 0.9609], ["O", 0.3952, 0.1688, 0.8135], ["O", 0.0303, 0.3369, 0.8063], ["O", 0.7684, 0.3644, 0.854], ["O", 0.4742, 0.5265, 0.9597], ["Sc", 0.492, 0.4722, 0.8824], ["O", 0.0016, 0.2779, 0.9053], ["O", 0.8115, 0.1758, 0.6496], ["O", 0.2874, 0.081, 0.8652], ["O", 0.2949, 0.5654, 0.8066], ["Ta", 0.4789, 0.6755, 0.9412], ["O", 0.1005, 0.0876, 0.9129], ["O", 0.8716, 0.1072, 0.7711], ["O", 0.6312, 0.8175, 0.9595], ["O", 0.7526, 0.9857, 0.8217], ["O", 0.4689, 0.4188, 0.7071], ["Ta", 0.9713, 0.8932, 0.6935], ["O", 0.9744, 0.4713, 0.647], ["Ta", 0.6829, 0.1786, 0.6767], ["O", 0.181, 0.9854, 0.6985], ["O", 0.9735, 0.9492, 0.6555], ["Ta", 0.6259, 0.8035, 0.8066], ["Ta", 0.8362, 0.5866, 0.9202], ["O", 0.8407, 0.1901, 0.9576], ["Ta", 0.5925, 0.2773, 0.83], ["O", 0.3619, 0.1688, 0.652], ["Sc", 0.6869, 0.0103, 0.8664], ["Ta", 0.0014, 0.1886, 0.9399], ["Ta", 0.2887, 0.6853, 0.7745], ["Ta", 0.9652, 0.9442, 0.8873], ["O", 0.734, 0.1582, 0.899], ["O", 0.819, 0.3988, 0.9137], ["O", 0.6354, 0.4055, 0.7968], ["Ta", 0.0837, 0.7806, 0.7858], ["O", 0.7087, 0.2183, 0.8026], ["O", 0.5302, 0.673, 0.9012], ["O", 0.6506, 0.8373, 0.6488], ["O", 0.3041, 0.659, 0.9138], ["O", 0.8316, 0.3379, 0.6941], ["O", 0.8371, 0.6428, 0.9582], ["Ta", 0.6538, 0.193, 0.934], ["Ta", 0.1821, 0.4247, 0.8328], ["O", 0.4948, 0.1626, 0.9106], ["O", 0.0209, 0.8566, 0.7566], ["Ta", 0.8479, 0.1798, 0.807], ["O", 0.3429, 0.5276, 0.8625], ["O", 0.9659, 0.0234, 0.9607], ["Ta", 0.6288, 0.5974, 0.72], ["O", 0.2692, 0.8418, 0.7673], ["O", 0.5071, 0.1673, 0.6932], ["O", 0.8649, 0.6367, 0.6464], ["O", 0.8891, 0.666, 0.7986], ["Ta", 0.3808, 0.9782, 0.8777], ["O", 0.2626, 0.9442, 0.9109], ["Ta", 0.5366, 0.8471, 0.6764], ["O", 0.9762, 0.723, 0.6972], ["O", 0.5477, 0.7998, 0.8463], ["O", 0.159, 0.9018, 0.8165], ["Ta", 0.708, 0.5846, 0.7835]]}, "definitions": "The barrier for holes is the channel's valence edge less the insulator's, and that for electrons is the insulator's conduction edge less the channel's. By our own rule, the glass's valence edge passes over one filled level for every 20 anions, which in oxides usually puts it 0.2 to 0.7 eV under the highest, and with nitrogen can put it further. Its conduction edge passes over up to as many empty levels that are spread over fewer than ten atoms.", "run_times": ["r²SCAN and HSE06 on the channel's crystal (4 atoms): 11 s on 16 vCPUs (Intel Xeon).", "melt, quench and vibrations of the glass with PET-MAD, 6 runs (102 atoms): 1,667 to 2,326 s each on 4 vCPUs (AMD EPYC).", "r²SCAN relaxation of the glass in the DFT code, 6 runs (102 atoms): 134 to 610 s each on 16 vCPUs (AMD EPYC, Intel Xeon).", "levels of the glass in the DFT code, once with HSE06 and twice with dielectric-dependent PBE0, 6 runs (102 atoms): 219 to 523 s each on 16 vCPUs (AMD EPYC, Intel Xeon).", "melt and quench of the insulator on the channel with PET-MAD, 10 runs (279 atoms): 696 to 2,383 s each on 16 vCPUs (AMD EPYC, Intel Xeon).", "r²SCAN relaxation of the stack in the DFT code, 10 runs (369 atoms): 390 to 768 s each on 16 vCPUs (AMD EPYC, Intel Xeon)."]}